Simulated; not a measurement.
{"formula": "NiRu3Rh2", "space_group": "P-1", "property": "electric field gradients and quadrupole couplings", "method": {"name": "r²SCAN", "program": "our DFT code", "known_error": "In our tests on 74 crystals, none a known magnet or with a U, 83 quadrupole couplings lay typically 10% from the measured ones, but small ones can be far off, and in four salts with nearly degenerate d orbitals Fe's Mössbauer splittings were mostly 1.6 to 3 times too large."}, "notes": ["The gradients are for atoms at rest. Vzz is the tensor's principal value of largest size. A coupling is the size of eQVzz/h, for the isotope's tabulated quadrupole moment Q (Stone, IAEA, INDC(NDS)-0833, 2021). A site's number counts its element's sites in the structure's order.", "The gradient at Ni is less sure than the known error says. In our repeats of gradients over 0.3 × 10²¹ V/m² that passed our other checks, our DFT code's and VASP's sizes differed by over a quarter at 17 of 48 sites of Ni and 12 of 44 of Ir, against 4% of all others.", "The gradients are those of the magnetic state, whose order, uneven filling of the orbitals or slight distortion can give a site a gradient or an asymmetry that the structure's symmetry forbids. Where it makes a site's atoms differ, the largest is given. An NQR line leaves out the hyperfine field of that order, which would split it."], "caution": "The crystal's structure or ground state is in some doubt; see the notes after the results.", "values": {"sites": {"Ni": {"Vzz_1e21_V_per_m2": -0.62, "asymmetry": 0.25, "Vzz_axis": "at 56° to its shortest bond (to Rh)", "isotope": "61Ni", "quadrupole_coupling_size_MHz": 2.43, "highest_NQR_line_MHz": 1.23}, "Ru1": {"Vzz_1e21_V_per_m2": 2.03, "asymmetry": 0.36, "isotope": "101Ru", "quadrupole_coupling_size_MHz": 22.6, "highest_NQR_line_MHz": 6.62}, "Ru2": {"Vzz_1e21_V_per_m2": 1.42, "asymmetry": 0.31, "isotope": "101Ru", "quadrupole_coupling_size_MHz": 15.8, "highest_NQR_line_MHz": 4.64}, "Ru3": {"Vzz_1e21_V_per_m2": 2.24, "asymmetry": 0.46, "isotope": "101Ru", "quadrupole_coupling_size_MHz": 25.0, "highest_NQR_line_MHz": 7.21}, "Rh1": {"Vzz_1e21_V_per_m2": -1.75, "asymmetry": 0.28}, "Rh2": {"Vzz_1e21_V_per_m2": -0.83, "asymmetry": 0.72}}}, "structure": {"cell": {"a": 4.631, "b": 5.027, "c": 6.816, "alpha": 83.46, "beta": 89.94, "gamma": 89.95}, "sites": [["Ni", "2i", 0.0846, 0.4143, 0.335], ["Ru", "2i", 0.0829, 0.7538, 0.9981], ["Ru", "2i", 0.4129, 0.0812, 0.1661], ["Ru", "2i", 0.4129, 0.7482, 0.5024], ["Rh", "2i", 0.0811, 0.0883, 0.6639], ["Rh", "2i", 0.4191, 0.4199, 0.8317]], "relaxed_in": "r²SCAN", "starting_structure": "a calculated one from the Alexandria database"}, "ground_state": {"method": "r²SCAN", "program": "our DFT code", "energy_above_hull_meV_per_atom": 70, "magnetic_order": "ferromagnetic", "kind_of_order_is_decided_in_this_method": false}, "notes_on_the_results": {"notes": ["By Löwdin's projections, Ni's d orbitals hold 8.75 electrons, and dxy + dx²−y² − (dxz + dyz)/2 − dz² is −0.02, with z along the axis of Vzz. These counts move charge from anions to cations, so they compare only between sites with like neighbours, and to about 0.03 electron. A positive imbalance makes Vzz more positive, but uneven p orbitals, which aren't counted, often outweigh it.", "At Ru1, Ru2, Ru3, Rh1 and Rh2, a coarser mesh of k-points may change the gradient by up to a quarter, or by 0.04 × 10²¹ V/m² where it is small.", "The remaining notes are on the crystal's structure and ground state.", "The magnetic order is undecided, since the lowest states are too close to rank with confidence. DFT often gives a metal weak moments that the real one lacks, so this one's may not be real."]}, "run_times": {"this_property": ["Our DFT code, r²SCAN single point with electric field gradients, 2 runs (12 atoms, spin-polarised): 3.4 min (560 k-points) and 5.4 min (1,176 k-points) on 16 vCPUs (Intel Xeon).", "Our DFT code, r²SCAN single point (12 atoms, 540 k-points, spin-polarised): 3.7 min on 16 vCPUs (Intel Xeon).", "Together these used 3.3 vCPU-hours."]}}